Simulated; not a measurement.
{"formula": "Pd5Ga2Ge", "space_group": "Pbam", "property": "Bader charges", "method": {"name": "r²SCAN, with Bader's analysis of the density", "program": "our DFT code", "known_error": "In our tests on over 100 crystals, our DFT code's and VASP's mean charges of an element differed by 0.01 e in the median, and by about 0.3 e at most, in perchlorates, where our DFT code's match a calculation with all the electrons."}, "notes": ["Sites are numbered by element in the order of the structure's list, and are given only where an element's atoms differ by 0.05 e or more.", "A Bader charge is not an oxidation state: in a salt it's usually smaller, and in an alloy it also counts how the atoms share the space.", "Our own script averages the atoms' charges, and gives any maximum of the density on a bond between two like atoms of a non-metal or metalloid to those atoms.", "Electrons between the atoms, as in an electride, count as an atom's unless the density has a maximum there."], "values": {"mean_charges_e": {"Pd": -0.35, "Ga": 0.62, "Ge": 0.5}, "charges_of_unlike_sites_e": {"Pd1": -0.32, "Pd2": -0.34, "Pd3": -0.37}, "mean_basin_volumes_Å3": {"Pd": 16.3, "Ga": 12.2, "Ge": 12.7}}, "structure": {"cell": {"a": 5.593, "b": 10.493, "c": 4.04}, "sites": [["Pd", "2a", 0, 0, 0], ["Pd", "4g", 0.1191, 0.2753, 0], ["Pd", "4h", 0.1809, 0.5992, 0.5], ["Ga", "4h", 0.1206, 0.8463, 0.5], ["Ge", "2c", 0, 0.5, 0]], "relaxed_in": "r²SCAN", "starting_structure": "a calculated one from the Alexandria database"}, "ground_state": {"method": "r²SCAN", "program": "our DFT code", "energy_above_hull_meV_per_atom": 44, "magnetic_order": "none"}, "run_times": {"this_property": ["Our DFT code, r²SCAN single point with Bader charges (16 atoms, 378 k-points): 27 s on 16 vCPUs (AMD EPYC)."]}}